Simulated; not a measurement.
{"formula": "PdAsSe", "space_group": "P2_13", "property": "surface energy and work function", "of": {"face": "(2 1 0)", "termination": "As, with As at 0.11 Å and 2 Pd at 0.47 Å beneath it as cut"}, "method": {"name": "r²SCAN on a slab", "program": "dft", "known_error": "In our r²SCAN tests, work functions were 0.2 eV too low on average and up to 0.7 (37 faces of 16 crystals), and five elements' mean surface energies within 21% of measurement; compounds' are untested."}, "notes": ["The surface stress is rough: in our test on one face of a metal, it went from 0.8 to 1.9 N/m with the mesh and the thickness.", "The cut breaks 7.1 Pd–Se (2.62 Å), 4.7 Pd–As (2.52 Å) and 2.4 As–Se (2.43 Å) bonds per nm², for the two new faces together.", "The slab is bare and stoichiometric. A learned potential (PET-OMat) chose its cut and starting positions, from which r²SCAN relaxed it. A reconstruction may have been missed, and no other thickness was tried."], "caution": "The crystal's structure or ground state is in some doubt; see the notes after the results.", "values": {"surface_energy_J_per_m2": 0.75, "work_function_eV": 5.03, "tensile_surface_stress_averaged_over_directions_N_per_m": 1.4, "outer_atoms_move_out_from_slab_middle_A": {"As": -0.3}}, "structure": {"cell": {"a": 6.142}, "sites": [["Pd", "4a", 0.2422, 0.2422, 0.2422], ["As", "4a", 0.6348, 0.6348, 0.6348], ["Se", "4a", 0.8628, 0.8628, 0.8628]], "relaxed_in": "r²SCAN", "starting_structure": "a measured one from the Crystallography Open Database", "slab": {"atoms": 48, "thickness_A": 11.0, "surface_cell": {"a": 6.14, "b": 13.73, "gamma": 90.0}}}, "ground_state": {"method": "r²SCAN", "program": "dft", "energy_above_hull_meV_per_atom": 0, "magnetic_order": "none"}, "notes_on_the_results": {"notes": ["Relaxing forms new As–Se bonds of 2.57 Å in place of severed ones.", "Another cut of this face gives 0.72 J/m², as the mean of its two sides.", "Another cut of this face gives 0.73 J/m², as the mean of its two sides.", "The remaining notes are on the crystal's structure and ground state.", "Learned potentials relaxed some other structures of this formula and put them higher, and DFT didn't calculate them, so one may still be lower."]}, "run_times": {"this_property": ["The learned potential PET-OMat, first guess at the structure, which DFT may not use (12 atoms): 8 s on 4 vCPUs (AMD EPYC).", "The learned potential PET-OMat, screening and relaxations of candidate slabs, 3 runs (at most 112 atoms): from 81 s (1 face) to 3.2 min (8 faces) on 16 vCPUs (AMD EPYC), summing to 6.6 min.", "r²SCAN relaxation in a fixed cell (24 atoms, 36 k-points, cell with vacuum, 5 steps): 3.5 min on 4 vCPUs (Intel Xeon Gold 6455B).", "r²SCAN single point, 2 runs: 85 s (12 atoms, 891 k-points) and 5.3 min (24 atoms, 81 k-points, cell with vacuum) on 4 vCPUs.", "r²SCAN relaxation in a fixed cell, 4 runs (cell with vacuum): from 84 s (36 atoms, 30 k-points, 4 steps) to 3.4 min (48 atoms, 18 k-points, 7 steps) on 16 vCPUs (AMD EPYC), summing to 9.6 min.", "r²SCAN single point, 5 runs: from 53 s (12 atoms, 945 k-points) to 2.6 min (48 atoms, 36 k-points, cell with vacuum) on 16 vCPUs (AMD EPYC), summing to 9.3 min.", "r²SCAN single point (12 atoms, 864 k-points): 1.8 min on 4 vCPUs (AMD EPYC).", "Together these used 7.6 vCPU-hours.", "These runs were for 5 cuts of its faces together."]}}